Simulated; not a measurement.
{"formula": "Tl2Ti2O5", "space_group": "C2/m", "property": "refractive index and optical absorption", "method": {"name": "r²SCAN by independent particles, moved to HSE06's gap, without excitons, local fields, phonons or spin–orbit coupling", "program": "dft", "known_error": "In our tests on 54 crystals with direct gaps over 1.2 eV, it missed the refractive index measured below the gap by 3% on average, while Abbe numbers were about a quarter too high, and absorption near the edge was often only half the measured."}, "notes": ["If p, d or f levels of Tl form a band edge, spin–orbit coupling mixes them, which can brighten a weak or forbidden transition, though not one that parity forbids, and can shrink the spread between polarisations.", "The onsets share the error of HSE06's gap. In our tests on 25 oxides of early transition metals to which it gave 2 to 4 eV, HSE06 missed the measured gap, mostly an edge of absorption, by 0.4 eV on average, and was usually too wide.", "Coordinates of k are in the reciprocal axes of the conventional cell.", "The remaining notes are on the crystal's structure and ground state.", "The gap in r²SCAN is typically 20 to 30% too narrow, by our tests.", "With spin–orbit coupling a gap in r²SCAN is usually too narrow, so it needn't be nearer the real one than the gap without."], "caution": "Some of these results are doubtful; see the notes after them.", "values": {"refractive_index_at_long_wavelengths": 2.27, "electronic_permittivity": 5.14, "refractive_index_at_589_nm": 2.37, "refractive_index_at_589_nm_by_polarisation": {"along b": 2.29, "at 41° from a": 2.31, "at 34° from c": 2.51}, "birefringence_at_long_wavelengths": 0.205, "birefringence_at_589_nm": 0.225, "abbe_number": 16, "onset_of_direct_absorption_at_1_per_μm_eV": 3.36, "onset_above_band_gap_eV": 0.03, "onset_of_direct_absorption_at_10_per_μm_eV": 4.15, "direct_absorption_at_589_nm_per_μm": 0, "efficiency_of_an_ideal_solar_cell_0.5_μm_thick_by_direct_absorption_percent": 1.9}, "structure": {"cell": {"a": 11.289, "b": 3.798, "c": 6.848, "beta": 96.51}, "sites": [["Tl", "4i", 0.3856, 0, 0.6225], ["Ti", "4i", 0.1493, 0, 0.9089], ["O", "2a", 0, 0, 0], ["O", "4i", 0.1448, 0, 0.653], ["O", "4i", 0.3187, 0, 0.0282]], "relaxed_in": "r²SCAN", "starting_structure": "a calculated one, made by putting other elements into a structure from the Materials Project or the Crystallography Open Database and relaxing it with the learned potential PET-OMat"}, "ground_state": {"method": "r²SCAN", "program": "dft", "energy_above_hull_meV_per_atom": 38, "magnetic_order": "none"}, "notes_on_the_results": {"notes": ["Every transition is moved up by 0.58 eV, which makes the least direct gap 3.34 eV, as in HSE06. That is also its band gap, to within 0.02 eV.", "The transition across r²SCAN's least direct gap, at a point near k = (0.08, 0.5, 0.04), is weak: its Kane energy 2|p|²/m is 0.68 eV, as a mean over polarisations. The first transition at that point whose mean Kane energy is 1 eV or more lies 1.98 eV higher.", "Some polarisation reaches 1 per μm at 3.34 eV, and at 3.71 eV all of them do, a spread of 0.37 eV. The first polarisation lies along b and the last along c, 90° apart.", "Up to 10 eV, the mean ε₂, smoothed by 0.1 eV, has a peak of 9.4 at 6.4 eV.", "Spin–orbit coupling, which is left out, narrows the least direct gap by 0.13 eV, and may move the onsets by as much."]}, "run_times": {"this_property": ["HSE06 single point with band energies (9 atoms, 72 k-points, bands at 7 k-points): 16 s on 16 vCPUs (Intel Xeon).", "r²SCAN single point with independent-particle optics (9 atoms, 120 k-points, 60-point k-mesh for the optics, 81 bands, k·p interpolation between the k-points): 42 s on 4 vCPUs (Intel Xeon).", "r²SCAN single point with independent-particle optics (9 atoms, 120 k-points, 1 k-point for the optics, 26 empty bands): 19 s on 4 vCPUs (Intel Xeon).", "Together these used 8.3 vCPU-minutes."]}}